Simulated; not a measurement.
{"formula": "Ti2GeN", "space_group": "P6_3/mmc", "property": "electric field gradients and quadrupole couplings", "method": {"name": "r²SCAN", "program": "dft", "known_error": "In our tests on 74 crystals, 83 quadrupole couplings of various elements lay typically 10% from the measured ones, and within 25% four times in five, though small ones can be far off."}, "notes": ["The gradients are for atoms at rest. Vzz is the tensor's principal value of largest size. A coupling is the size of eQVzz/h, for the isotope's tabulated quadrupole moment Q (Stone, IAEA, INDC(NDS)-0833, 2021)."], "caution": "Some of these results are doubtful; see the notes after them.", "structure": {"cell": {"a": 3.025, "c": 12.86}, "sites": [["Ti", "4f", "1/3", "2/3", 0.5895], ["Ge", "2c", "1/3", "2/3", 0.25], ["N", "2a", 0, 0, 0]], "relaxed_in": "r²SCAN", "starting_structure": "a calculated one from the Alexandria database"}, "values": {"sites": {"Ti": {"Vzz_1e21_V_per_m2": 0.39, "asymmetry": 0.0, "isotope": "49Ti", "quadrupole_coupling_size_MHz": 2.36, "highest_NQR_line_MHz": 0.505}, "Ge": {"Vzz_1e21_V_per_m2": -19.4, "asymmetry": 0.0, "isotope": "73Ge", "quadrupole_coupling_size_MHz": 92.1, "highest_NQR_line_MHz": 15.3}, "N": {"Vzz_1e21_V_per_m2": 0.14, "asymmetry": 0.0, "Vzz_axis": "along c", "isotope": "14N", "quadrupole_coupling_size_MHz": 0.068, "highest_NQR_line_MHz": 0.051}}}, "ground_state": {"method": "r²SCAN", "program": "dft", "energy_above_hull_meV_per_atom": 24, "magnetic_order": "none"}, "notes_on_the_results": {"notes": ["At N, a coarser mesh of k-points changes the gradient by 11%.", "By Löwdin's projections, N's p orbital along the axis of Vzz holds 1.41 electrons, and the two across it 1.41 each on average. These counts move charge from anions to cations, so they compare only between sites with like neighbours, and to about 0.03 electron. In our tests an imbalance of under 0.2 electron followed the gradient poorly.", "At Ti and Ge, a coarser mesh of k-points may change the gradient by up to a quarter, or by 0.04 × 10²¹ V/m² where it is small."]}, "run_times": {"this_property": ["r²SCAN single point with electric field gradients (8 atoms, 5,103 k-points): 9 s on 16 vCPUs (AMD EPYC).", "r²SCAN single point with electric field gradients (8 atoms, 2,205 k-points): 13 s on 4 vCPUs (AMD EPYC).", "r²SCAN single point (8 atoms, 1,024 k-points): 12 s on 4 vCPUs (AMD EPYC).", "Together these used 4.1 vCPU-minutes."]}}